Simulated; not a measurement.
{"formula": "KCoRhSe3", "space_group": "P2_1/m", "property": "electric field gradients and quadrupole couplings", "method": {"name": "r²SCAN", "program": "dft", "known_error": "In our tests on 74 crystals, none a known magnet or with a U, 83 quadrupole couplings lay typically 10% from the measured ones, but small ones can be far off, and in four salts with nearly degenerate d orbitals Fe's Mössbauer splittings were mostly 1.6 to 3 times too large."}, "notes": ["The gradients are for atoms at rest. Vzz is the tensor's principal value of largest size. A coupling is the size of eQVzz/h, for the isotope's tabulated quadrupole moment Q (Stone, IAEA, INDC(NDS)-0833, 2021). A site's number counts its element's sites in the structure's order.", "The gradients are those of the magnetic state, whose order, uneven filling of the orbitals or slight distortion can give a site a gradient or an asymmetry that the structure's symmetry forbids. Where it makes a site's atoms differ, the largest is given. An NQR line leaves out the hyperfine field of that order, which would split it.", "The remaining notes are on the crystal's structure and ground state.", "r²SCAN's large moments can open a gap in a chalcogenide or pnictide of Fe, Co or Ni that is really a metal, as FeSe is, though a real gap may also be over twice as wide.", "r²SCAN can choose the wrong magnetic order, or give one to a crystal that really has none.", "r²SCAN puts the magnetic metals Cr, Fe and Co too low in energy beside many of their compounds, so this crystal's energy above the hull may be too high."], "caution": "Some of these results are doubtful; see the notes after them.", "structure": {"cell": {"a": 8.398, "b": 3.782, "c": 9.478, "beta": 113.43}, "sites": [["K", "2e", 0.2302, 0.25, 0.2546], ["Co", "2e", 0.0832, 0.25, 0.6], ["Rh", "2e", 0.6739, 0.25, 0.1535], ["Se", "2e", 0.127, 0.25, 0.8614], ["Se", "2e", 0.53, 0.25, 0.8694], ["Se", "2e", 0.768, 0.25, 0.4488]], "relaxed_in": "r²SCAN", "starting_structure": "a calculated one from the Alexandria database"}, "values": {"sites": {"K": {"Vzz_1e21_V_per_m2": -1.3, "asymmetry": 0.55, "isotope": "39K", "quadrupole_coupling_size_MHz": 1.9, "highest_NQR_line_MHz": 0.996}, "Co": {"Vzz_1e21_V_per_m2": -4.46, "asymmetry": 0.53, "Vzz_axis": "at 72° to its shortest bond (to Se)", "isotope": "59Co", "quadrupole_coupling_size_MHz": 45.3, "highest_NQR_line_MHz": 9.42}, "Rh": {"Vzz_1e21_V_per_m2": 1.42, "asymmetry": 0.31}, "Se1": {"Vzz_1e21_V_per_m2": -11.4, "asymmetry": 0.47}, "Se2": {"Vzz_1e21_V_per_m2": -10.4, "asymmetry": 0.28}, "Se3": {"Vzz_1e21_V_per_m2": 9.46, "asymmetry": 0.89}}}, "ground_state": {"method": "r²SCAN", "program": "dft", "energy_above_hull_meV_per_atom": 2, "magnetic_order": "antiferromagnetic"}, "notes_on_the_results": {"notes": ["By Löwdin's projections, Co's d orbitals hold 7.62 electrons, and dxy + dx²−y² − (dxz + dyz)/2 − dz² is −0.16, with z along the axis of Vzz. These counts move charge from anions to cations, so they compare only between sites with like neighbours, and to about 0.03 electron. A positive imbalance makes Vzz more positive, but uneven p orbitals, which aren't counted, often outweigh it.", "Where the asymmetry is near 1, Vzz's sign and axis say little.", "The remaining notes are on the crystal's structure and ground state.", "In its magnetic order, a distortion strains the crystal by up to 1.0% and shifts atoms by up to 0.08 Å, which is averaged out in the structure that is given."]}, "run_times": {"this_property": ["r²SCAN single point with electric field gradients (24 atoms, 72 k-points, spin-polarised): 2.1 min on 16 vCPUs (Intel Xeon).", "r²SCAN single point (24 atoms, 72 k-points, spin-polarised): 2.5 min on 16 vCPUs (Intel Xeon).", "Together these used 74 vCPU-minutes."]}}